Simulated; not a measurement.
{"formula": "FeNi3", "space_group": "R-3m", "property": "magnetic moments under pressure", "method": {"name": "r²SCAN, from cells of slightly less and more volume with the shape and atoms relaxed, at 0 K", "program": "dft", "known_error": "In our tests of r²SCAN on three strongly magnetic metals, the net moment's fall with pressure was within 12% of the measured one in two of them, but three times too small in YFe₂, and in 29 crystals whose d ln m/d ln V was 1 or more, another meta-GGA found no magnetic order in half, and typically differed by a factor of two in the rest."}, "notes": ["The remaining notes are on the crystal's structure and ground state.", "r²SCAN puts the magnetic metals Cr, Fe and Co too low in energy beside many of their compounds, so one that has been made can seem unstable, most of all where that element is among its competing phases.", "r²SCAN can give a metal moments that are too large, or that the real one lacks, and can choose the wrong order."], "structure": {"cell": {"a": 2.481, "c": 24.416}, "sites": [["Fe", "3a", 0, 0, 0], ["Ni", "3b", 0, 0, 0.5], ["Ni", "6c", 0, 0, 0.2495]], "relaxed_in": "r²SCAN", "starting_structure": "a calculated one from the Materials Project"}, "values": {"log_moment_slope_with_log_volume": 0.59, "hydrostatic_bulk_modulus_GPa": 205}, "ground_state": {"method": "r²SCAN", "program": "dft", "energy_above_hull_meV_per_atom": 122, "magnetic_order": "ferromagnetic"}, "notes_on_the_results": {"notes": ["With 2% less and more volume (steps of 0.02 in ln V), and the shape and atoms relaxed, in the same magnetic order, the pressure changes by +4.31 and −3.88 GPa, which is a bulk modulus of 205 GPa. Each 1% of volume changes a by 0.34% and c by 0.32%.", "The integral of the spin density's size, which is 1.42 μB per atom, changes by −1.10% when squeezed and by +1.25% when stretched, so d ln m/d ln V is 0.59. The net moment changes by −0.043 and +0.052 μB per formula unit.", "The remaining notes are on the crystal's structure and ground state.", "The crystal lies 122 meV per atom above another structure of this formula, a measured one (COD 9013941) in space group Pm-3m."]}, "run_times": {"this_property": ["r²SCAN relaxation in a fixed cell, 5 runs (4 atoms, 5,488 k-points, spin-polarised): from 16 s to 20 s (both of those: 1 step) on 16 vCPUs, summing to 91 s."]}}